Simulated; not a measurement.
{"formula": "Dy2O3", "space_group": "Ia-3", "property": "an insulator's band gap by Slater's half-occupation idea, a semilocal stand-in for GW", "method": {"name": "the DFT-1/2 method, starting from the crystal as relaxed in r²SCAN", "program": "VASP 6.6.1; Quantum ESPRESSO 7.5 for the free atoms' tabulated potentials", "run_in": "PBEsol-1/2", "in_general": "Ferreira, Marques and Teles's method (2008) adds to PBEsol the change in an atom's potential on losing half an electron, cut off to give the widest gap. It is self-consistent, without spin–orbit coupling. Against Tran and Blaha's measured gaps (2017), ours average 0.3 eV too wide for 32 semiconductors (at worst 1.0), and too narrow for five wide-gap oxides (0.5), seven wide-gap halides (1.0), and copper(I) oxide and halides (0.9). Quantum ESPRESSO's atomic code gives that change in the potential, and VASP the levels. Our own scripts trim the change, add it to the PAW data, choose the shells and radii, and find the band edges.", "caveats": ["Its base functional and its rule for d shells were kept here partly because the alternatives overshot measured gaps further, and this crystal may have been among those compared.", "Our PAW files hold the 4f electrons of Dy in the core, as those of a trivalent ion, so its 4f moments and levels are left out unless a method treats that shell by name."]}, "structure": {"cell": {"a": 10.598}, "sites": [["Dy", "8a", 0, 0, 0], ["Dy", "24d", 0.2825, 0, 0.25], ["O", "48e", 0.0986, 0.141, 0.6295]], "relaxed_in": "r²SCAN", "starting_structure": "a calculated one from the Materials Project"}, "values": {"band_gap_in_PBEsol-1/2_in_eV": 6.65, "excess_of_the_least_direct_gap_over_the_band_gap_in_PBEsol-1/2_in_eV": 0.04}, "notes_on_the_results": {"notes": ["Band gap in PBEsol-1/2, by VASP, on the structure that r²SCAN gave: 6.65 eV, indirect, from a point near k = (0.53, 0, 0) to Γ. The least direct gap is 6.69 eV, at Γ. Here k is in the reciprocal axes of the conventional cell.", "In plain PBEsol, the valence top's projection on the atoms' orbitals is 89% O p. Half an electron was taken from O 2p.", "The radius was scanned on a coarser k-mesh, where plain PBEsol gives a gap of 3.87 eV. With O 2p's potential cut off at 1.45, 1.70 and 1.98 Å, the gap is 6.54, 6.62 and 6.11 eV, so 1.60 Å was taken, at the peak of a curve through those.", "With the correction, the projection is 91% O p at the valence top, and 50% Dy s, 23% Dy d and 21% O s at the conduction bottom. Only 46% of the bottom projects on the atoms' orbitals, so much of it lies outside their spheres, which those shares don't show.", "Band gap in r²SCAN itself, by our DFT code in the ground state: 4.50 eV, indirect, from a point near k = (0.5, 0, 0) to Γ."]}, "run_times": {"this_calculation": ["VASP, PBEsol-1/2 ground state and band-edge search, with the coarser runs that choose the correction (40 atoms, 3×3×3 k-mesh): 23 min on 16 vCPUs (AMD EPYC)."]}}